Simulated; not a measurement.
{"title": "Electromigration: the electrons' wind on Si as it jumps into a vacancy of NbSi2", "method": "Plane-wave PAW DFT, at 570 eV with a Fermi–Dirac smearing of 0.1 eV and no spin–orbit coupling, in a cell of 162 sites at the cold lattice. r²SCAN relaxed this named jump's ends, from shaken starts, and its path, by a nudged elastic band of five images that also tried three routes to the side, and searched its start and top for lower electronic states. Other routes through the crystal weren't searched here. On a spline through that band, and with no further relaxation, 9 images (half of them by symmetry) gave self-consistent Hamiltonians on 4×4×4 k-points, which the program projected on s, p and d orbitals on 2×2×2. The highest energy is that of a parabola through the top three. The wind is from our own script, and not from that program. It sets each Hamiltonian into the infinite crystal, solves for the scattered waves at the Fermi level (broadened by 0.06 eV) to all orders, fills them as a current would with one relaxation time for all, and sums their work on the atom and its yielding neighbours. Between images it interpolates the Hamiltonians by a cubic, and takes more points of that wherever the force peaks. PBEsol, RPBE and LAK take the same path, scaled to each one's own volume of the crystal, and start from the same spin state. This is a jump in the bulk, whereas atoms in a thin line mostly move along its boundaries and faces. LAK's energies aren't given.", "our tests": "From cells of 64 sites to ones of 108 or 125, r²SCAN's K changed by 1 to 11% for the own atoms of Al, Cu and Mo, by 9 µΩ·cm (over half of a value near zero) for Rh's, and by 40% for Ni in NiAl. From about 100 sites to twice as many, it changed by 7% for that jump and by 4% for one of Al in CuAl2. Twice as many images changed it by 2% or less for Mn in Cu and Nb in Al3Nb, by 3 and 12 µΩ·cm (17% and nearly all, of values near zero) for Ir in IrAl and Rh in RhSi, and by 6 to 48% for Co in Cu, Rh, Ir, W and Co2Si, whose electronic state seems to switch on the way. A band of 11 images changed it by at most 5% in five crooked jumps, and twice the broadening raised Mo's by 11%. On unrelaxed jumps in PBEsol, a rough second route through the program's own linear response gave the force at the top within about 15% in Cu and Al and 35% in Mo. The single relaxation time is untested, and matters most where electrons and holes nearly cancel.", "lab check": "This method missed its lab check. Against 14 firmly measured effective charges times resistivities, nearly all in noble or simple metals, the main method had the wrong sign in 1 (sodium, whose cold cell distorted), and erred by a factor of 1.7 on average, with a wrong sign counted as tenfold. Against 14 less certain ones it had the wrong sign in 4, and the factor was 3.3. In transition metals its sign was wrong in 3 of 4. Most measurements include the direct force, and laboratories differ severalfold. We found none for Ru, Mo, Rh, Ir, W or a compound.", "host": {"formula": "NbSi2", "structure": "C40", "space group": "P6_222 (180)", "a, b and c in r²SCAN, Å": [4.793, 4.793, 6.585]}, "jump": {"sites": "from the Si site to another", "length, Å": 2.64, "in units of a, b and c": [0.32, 0.63, 0.0], "its path, in r²SCAN": "With its copies this jump leads only among a few sites, so it carries no matter by itself."}, "result": {"about": "K is the current's work over the whole jump, divided by the jump's length, the charge e and the current density. It's negative where the atom is pushed along the electrons' flow, towards the anode, and K over the metal's resistivity is the wind's part of this jump's effective charge Z*. The field's direct force isn't in it. An element's measured Z* combines all the jumps that carry it through the crystal, and a solute's also has the flow of vacancies around it.", "the wind's coefficient K, in µΩ·cm, for a current along the jump": {"r²SCAN": 17, "PBEsol": 6, "RPBE": 1, "LAK": 17}, "K with the Fermi level 0.05 eV lower and higher, in r²SCAN": [-8, 20], "direction": "The direction is uncertain, as a value lies within 20 µΩ·cm of zero or changes sign with the Fermi level. K's real sign may be the opposite, since this method often had the wrong sign against the few, uncertain measurements in transition metals.", "the size of its mean force at 10 MA/cm², in r²SCAN, eV/µm": 0.017, "the highest energy over the start, with no current, eV": {"r²SCAN": 0.65, "PBEsol": 0.67, "RPBE": 0.64}, "rates": {"about": "The common logarithm of (kT/h) exp(−E/kT), per second, for this jump once the vacancy is there, with the highest energy as E. The prefactor is assumed, so it may be a power of ten or two off. In our tests, larger cells changed such barriers by up to 7%, or by up to about 2.5 powers of ten at 105 °C.", "105 °C": {"r²SCAN": 4.2, "PBEsol": 4.0, "RPBE": 4.4}, "400 °C": {"r²SCAN": 8.3, "PBEsol": 8.1, "RPBE": 8.4}}}, "along the path, in r²SCAN": {"the atom's progress along the jump at each image, Å": [0.05, 0.36, 0.68, 1.0, 1.32, 1.64, 1.96, 2.28, 2.58], "energy at each image, eV": [0.0, 0.13, 0.38, 0.58, 0.65, 0.58, 0.38, 0.13, 0.0], "K in each stretch between images, µΩ·cm": [-51, 92, 46, -20, -20, 46, 92, -51], "its nearest atoms in r²SCAN, Å": {"at the start": ["2 Si at 2.51", "2 Nb at 2.63", "2 Nb at 2.74", "2 Si at 2.85", "1 Nb at 2.87"], "at the top": ["2 Nb at 2.47", "4 Si at 2.54"]}, "the whole defect's resistivity, µΩ·cm per at.%": {"by our script, with Ziman's formula, along the jump": {"at the start": 58.2, "at the middle image": 56.6}, "at the start, as a mean over directions": {"by that formula": 53.6, "by the program's own solver, in r²SCAN": 54.3}}}, "series": ["The electrons' wind on the host atoms in conductors for wiring"], "structures, in r²SCAN": {"crystal": {"primitive vectors, Å": [[4.7934, 0.0, 0.0], [-2.3967, 4.1512, 0.0], [0.0, 0.0, 6.585]], "atoms, Å": ["Nb -1.1984 2.0756 1.0975", "Nb 1.1984 2.0756 5.4875", "Nb 2.3967 0 3.2925", "Si 2.3967 2.8337 3.2925", "Si -1.2557 3.4925 5.4875", "Si 1.2557 3.4925 1.0975", "Si 0 1.3176 3.2925", "Si 3.6524 0.6588 5.4875", "Si 1.141 0.6588 1.0975"], "supercell, in primitive vectors": [[0, 0, 2], [3, 0, 0], [0, 3, 0]]}, "the jump's two sites, Å": [[2.3967, 2.8337, 3.2925], [2.3967, 5.4688, 3.2925]], "the atom and its nearest at the start, from its first site": ["Si 0 0.052 0", "Si 1.114 0.693 2.151", "Si -1.115 0.693 -2.151", "Nb -1.2 -0.768 2.195", "Nb 1.2 -0.768 -2.195", "Nb -2.432 1.31 0.005", "Nb 2.432 1.31 -0.005", "Si 2.391 -1.506 0.003", "Si -2.391 -1.506 -0.004", "Nb 0 -2.822 0", "Si 1.112 2.006 -2.142", "Si -1.113 2.007 2.142", "Si 1.256 -2.172 2.191", "Si -1.256 -2.173 -2.191", "Nb 1.213 3.386 2.233", "Nb -1.213 3.387 -2.234", "Nb 3.591 -0.757 2.195", "Nb -3.592 -0.757 -2.195", "Si 3.639 0.664 -2.209", "Si -3.639 0.664 2.209"], "the atom and its nearest at the top, from its first site": ["Si 0 1.318 0.001", "Nb -2.473 1.317 0", "Nb 2.473 1.318 0", "Si -1.146 0.64 -2.167", "Si -1.147 1.996 2.167", "Si 1.147 0.639 2.168", "Si 1.146 1.995 -2.167", "Nb -1.205 -0.745 2.213", "Nb 1.205 3.38 2.213", "Nb -1.205 3.381 -2.214", "Nb 1.205 -0.746 -2.214", "Si -2.317 4.113 0.008", "Si -2.317 -1.477 -0.008", "Si 2.317 -1.478 0.008", "Si 2.318 4.113 -0.008", "Nb 0 5.548 0", "Nb 0 -2.914 0", "Si 1.211 -2.13 2.168", "Si -1.212 4.765 2.168", "Si 1.211 4.765 -2.168", "Si -1.211 -2.13 -2.168"]}, "run_times": ["r²SCAN relaxation of the perfect crystal (9 atoms): 15 s on 8 vCPUs (AMD EPYC).", "r²SCAN relaxations and nudged elastic band in the DFT code, in which at least one calculation stopped for want of memory (161 atoms): 5,746 s on 16 vCPUs (AMD EPYC).", "r²SCAN relaxations and nudged elastic band in the DFT code (161 atoms): 213 s on one H200.", "r²SCAN single points along a jump, with their models in local orbitals, in the DFT code (161 atoms): 5,252 s on 32 vCPUs (Intel Xeon).", "PBEsol stresses of the perfect crystal, for its volume, in the DFT code (9 atoms): 25 s on 8 vCPUs (AMD EPYC).", "PBEsol single points along a jump, with their models in local orbitals, in the DFT code (162 atoms): 3,176 s on 32 vCPUs (Intel Xeon).", "RPBE stresses of the perfect crystal, for its volume, in the DFT code (9 atoms): 24 s on 8 vCPUs (AMD EPYC).", "RPBE single points along a jump, with their models in local orbitals, in the DFT code (161 atoms): 4,156 s on 32 vCPUs (Intel Xeon).", "LAK stresses of the perfect crystal, for its volume, in the DFT code (9 atoms): 34 s on 8 vCPUs (AMD EPYC).", "LAK single points along a jump, with their models in local orbitals, in the DFT code (161 atoms): 6,048 s on 32 vCPUs (Intel Xeon).", "r²SCAN residual resistivity in the DFT code (161 atoms): 424 s on 16 vCPUs (AMD EPYC)."]}